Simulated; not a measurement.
{"formula": "Y5TiAs6", "space_group": "C2/m", "property": "electric field gradients and quadrupole couplings", "method": {"name": "r²SCAN", "program": "dft", "known_error": "In our tests on 74 crystals, 83 quadrupole couplings of various elements lay typically 10% from the measured ones, and within 25% four times in five, though small ones can be far off."}, "notes": ["The gradients are for atoms at rest. Vzz is the tensor's principal value of largest size. A coupling is the size of eQVzz/h, for the isotope's tabulated quadrupole moment Q (Stone, IAEA, INDC(NDS)-0833, 2021). A site's number counts its element's sites in the structure's order."], "caution": "Some of these results are doubtful; see the notes after them.", "values": {"sites": {"Y1": {"Vzz_1e21_V_per_m2": 4.48, "asymmetry": 0.24}, "Y2": {"Vzz_1e21_V_per_m2": -2.11, "asymmetry": 0.03}, "Y3": {"Vzz_1e21_V_per_m2": -0.39, "asymmetry": 0.35}, "Ti": {"Vzz_1e21_V_per_m2": 0.34, "asymmetry": 0.18, "isotope": "49Ti", "quadrupole_coupling_size_MHz": 2.05, "highest_NQR_line_MHz": 0.438}, "As1": {"Vzz_1e21_V_per_m2": 5.61, "asymmetry": 0.15, "Vzz_axis": "along its bonds to Ti and Y", "isotope": "75As", "quadrupole_coupling_size_MHz": 42.2, "highest_NQR_line_MHz": 21.2}, "As2": {"Vzz_1e21_V_per_m2": 5.07, "asymmetry": 0.09, "Vzz_axis": "along its bonds to Ti and Y", "isotope": "75As", "quadrupole_coupling_size_MHz": 38.1, "highest_NQR_line_MHz": 19.1}}}, "structure": {"cell": {"a": 6.999, "b": 12.112, "c": 6.998, "beta": 109.58}, "sites": [["Y", "2a", 0, 0, 0], ["Y", "4g", 0, 0.3296, 0], ["Y", "4h", 0, 0.1655, 0.5], ["Ti", "2d", 0, 0.5, 0.5], ["As", "4i", 0.2638, 0, 0.7421], ["As", "8j", 0.2382, 0.3411, 0.739]], "relaxed_in": "r²SCAN", "starting_structure": "a guess, made by putting other elements into a known structure and scaling its cell"}, "ground_state": {"method": "r²SCAN", "program": "dft", "energy_above_hull_meV_per_atom": 65, "magnetic_order": "none"}, "notes_on_the_results": {"notes": ["By Löwdin's projections, As1's p orbital along the axis of Vzz holds 1.32 electrons, and the two across it 1.36 each on average; As2's p orbital along the axis of Vzz holds 1.33 electrons, and the two across it 1.36 each on average. These counts move charge from anions to cations, so they compare only between sites with like neighbours, and to about 0.03 electron. In our tests an imbalance of under 0.2 electron followed the gradient poorly.", "At Y1, Y2, Y3 and Ti, a coarser mesh of k-points may change the gradient by up to a quarter, or by 0.04 × 10²¹ V/m² where it is small."]}, "run_times": {"this_property": ["r²SCAN single point with electric field gradients, 2 runs (12 atoms): 17 s (288 k-points) and 28 s (9×9×9 k-mesh) on 16 vCPUs (AMD EPYC).", "r²SCAN single point (12 atoms, 288 k-points): 21 s on 16 vCPUs (AMD EPYC).", "Together these used 18 vCPU-minutes."]}}